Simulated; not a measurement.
{"formula": "SrAg2P4O12", "space_group": "P4/nbm", "property": "spin–orbit splittings at the band edges", "method": {"name": "r²SCAN with spin–orbit coupling", "program": "dft", "known_error": "In our tests on 11 semiconductors with no atom heavier than tellurium, r²SCAN's split-off energies were typically 5% under the measured ones (in Carrier and Wei, arXiv:cond-mat/0403409), while its gaps are usually too narrow, and its spin splittings have had only one test against measurement (Sakano et al., arXiv:1205.3005)."}, "notes": ["The bands, and so the gap, were made self-consistent with spin–orbit coupling, with no atom moved.", "The crystal has an inversion, which with time reversal keeps every level twofold, so no band's spins are split.", "The remaining notes are on the crystal's structure and ground state.", "r²SCAN puts Cu's and Ag's filled d levels too high, so such a compound's gap is typically 0.8 to 1.5 eV too narrow, and can close."], "values": {"r²SCAN_gap_without_the_coupling_eV": 3.23, "r²SCAN_gap_with_the_coupling_eV": 3.19, "valence_top_at": "Z", "conduction_bottom_at": "Γ", "valence_spin_splitting_meV": 0, "valence_spin_splitting_coefficient_α_eV_Å": 0, "conduction_spin_splitting_meV": 0, "conduction_spin_splitting_coefficient_α_eV_Å": 0}, "structure": {"origin_choice": 2, "cell": {"a": 9.918, "c": 5.122}, "sites": [["Ag", "4e", 0, 0, 0], ["Sr", "2a", 0.25, 0.25, 0], ["P", "8l", 0.5374, 0.25, 0.5], ["O", "8m", 0.1397, 0.8603, 0.3799], ["O", "16n", 0.0378, 0.1929, 0.2744]], "relaxed_in": "r²SCAN", "starting_structure": "a guess, made by putting other elements into another crystal's structure, and relaxing or resizing it with learned potentials"}, "ground_state": {"method": "r²SCAN", "program": "dft", "energy_above_hull_meV_per_atom": 0, "magnetic_order": "none"}, "notes_on_the_results": {"notes": ["Without the coupling, neither edge is a threefold level that lies clear of the other bands, so no split-off energy is given."]}, "run_times": {"this_property": ["r²SCAN+SOC single point with band energies (38 atoms, 24 k-points, with a search for the band edges over many further k-points): 51 s on 16 vCPUs (AMD EPYC)."]}}